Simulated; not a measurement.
{"formula": "BiGaTe", "space_group": "Cm", "property": "refractive index and optical absorption", "method": {"name": "r²SCAN with spin–orbit coupling, by independent particles, with the shift that would give HSE06's gap without the coupling, and without excitons, local fields or phonons", "program": "dft", "known_error": "In our tests it missed 15 measured gaps of compounds of Tl, Pb or Bi by 0.4 eV on average, mostly too low, and eight refractive indices were 4% too high."}, "notes": ["Each transition is smeared by 0.1 eV, which limits how well an onset is placed.", "Local fields would lower the index and the absorption most for light polarised perpendicular to its layers. In our tests on four layered semiconductors, that index less the one within the layers was 0.2 to 0.6 too high, so a large birefringence may be half the real one, and a small one many times too small or of the wrong sign.", "The remaining notes are on the crystal's structure and ground state.", "The ground state's two gaps alone don't show whether spin–orbit coupling has inverted the bands.", "Without spin–orbit coupling, the gap in r²SCAN+rVV10 of a compound of Pb, Bi or Po can be far wider than the real one, as it is in PbTe and Bi₂Te₃.", "With spin–orbit coupling a gap in r²SCAN+rVV10 is usually too narrow, unless the bands are inverted, so it needn't be nearer the real one than the gap without."], "caution": "Some of these results are doubtful; see the notes after them.", "values": {"refractive_index_at_long_wavelengths": 3.37, "electronic_permittivity": 11.4, "refractive_index_at_589_nm": 3.77, "refractive_index_at_589_nm_by_polarisation": {"along b": 3.72, "at 29° from c": 3.77, "at 55° from a": 3.86}, "birefringence_at_long_wavelengths": 0.5, "birefringence_at_589_nm": 0.142, "abbe_number": null, "onset_of_direct_absorption_at_1_per_μm_eV": 0.91, "onset_above_band_gap_eV": 0.02, "onset_of_direct_absorption_at_10_per_μm_eV": 1.74, "direct_absorption_at_589_nm_per_μm": 17, "efficiency_of_an_ideal_solar_cell_0.5_μm_thick_by_direct_absorption_percent": 28.0}, "structure": {"cell": {"a": 16.307, "b": 4.151, "c": 6.856, "beta": 115.49}, "sites": [["Bi", "2a", 0, 0, 0], ["Bi", "2a", 0.4931, 0, 0.678], ["Ga", "2a", 0.1836, 0, 0.2512], ["Ga", "2a", 0.674, 0, 0.7872], ["Te", "2a", 0.2502, 0, 0.6809], ["Te", "2a", 0.7798, 0, 0.2101]], "relaxed_in": "r²SCAN+rVV10", "starting_structure": "a calculated one from the Alexandria database"}, "ground_state": {"method": "r²SCAN+rVV10", "program": "dft", "energy_above_hull_meV_per_atom": 52, "magnetic_order": "none"}, "notes_on_the_results": {"notes": ["Every transition is moved up by 0.26 eV, which without the coupling would make the least direct gap 1.56 eV, as in HSE06. The coupling narrows r²SCAN's least direct gap by 0.65 eV, to 0.65 eV, which the shift makes 0.91 eV. It narrows r²SCAN's band gap by 0.60 eV, and the same change turns the 1.50 eV in HSE06 into 0.89 eV.", "Some polarisation reaches 1 per μm at 0.91 eV, and at 1.46 eV all of them do, a spread of 0.55 eV. The first polarisation lies along b and the last nearly perpendicular to the bc plane, 90° apart.", "Up to 8 eV, the mean ε₂, smoothed by 0.1 eV, has a peak of 13 at 4.2 eV.", "Light of 589 nm lies above the direct gap, so the index there is the real part of a complex one, which we haven't tested and which can change fast with the wavelength. The mean index rises by 0.1036 from 656 to 486 nm, for an Abbe number of 26.7, which doesn't count, since the crystal absorbs at or near those wavelengths.", "Sunlight (AM1.5G) offers 52.1 mA/cm² above the band gap of 0.89 eV, of which a film 500 nm thick on a mirror, with no reflection at its front, absorbs 50.3. With only the radiative loss of a perfect absorber with that gap, a film's efficiency would be 28.0%.", "Without the coupling, by the same functional and shift, absorption would reach 1 per μm at 1.60 eV, which is 0.10 eV above its band gap of 1.50 eV; the spread between polarisations would be 0.41 eV; at 589 nm the absorption would be 7.4 per μm and the index 3.96; a film's efficiency would be 28.0%.", "HSE06's own gap with the coupling is 0.74 eV, where this spectrum takes 0.89."]}, "run_times": {"this_property": ["r²SCAN single point, 2 runs (6 atoms): 8 s (48 k-points) and 18 s (200 k-points) on 4 vCPUs (AMD EPYC).", "r²SCAN single point with band energies, 4 runs (6 atoms, 48 k-points): from 10 s (bands at 11 k-points) to 22 s (bands at 93 k-points) on 4 vCPUs (AMD EPYC), summing to 66 s.", "HSE06 single point with band energies (6 atoms, 80 k-points, bands at 7 k-points): 24 s on 16 vCPUs (AMD EPYC).", "r²SCAN+SOC single point with band energies (6 atoms, 48 k-points, with a search for the band edges over many further k-points): 14 s on 16 vCPUs (AMD EPYC).", "r²SCAN+SOC single point with independent-particle optics (6 atoms, 288 k-points, 2,304-point k-mesh for the optics, 162 bands): 5.9 min on 16 vCPUs (AMD EPYC).", "r²SCAN single point with independent-particle optics (6 atoms, 288 k-points, 2,304-point k-mesh for the optics, 81 bands): 59 s on 16 vCPUs (AMD EPYC).", "r²SCAN single point with independent-particle optics (6 atoms, 80 k-points, 81 bands, k·p interpolation between the k-points): 37 s on 4 vCPUs (AMD EPYC).", "Together these used 2.1 vCPU-hours."]}}